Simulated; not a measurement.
{"formula": "CaPt2Si2", "space_group": "P4/nmm", "property": "plasma frequency and Fermi velocity", "method": {"name": "r²SCAN", "program": "The DFT code and BoltzTraP2 26.3.1", "known_error": "In our tests on 28 metals, its plasma frequencies missed the measured ones by 13% in the median and were mostly too high, most of all in the magnets Fe and FeSn, at 1.7 and 2.6 times the measured."}, "notes": ["BoltzTraP2 interpolated the bands from 720 irreducible k-points. The sums over the Fermi surface are at 300 K, without spin–orbit coupling. The plasma frequency is Drude's, unscreened. All electrons are taken to have one mean free path λ, which isn't calculated. Correlations that make electrons heavier are left out."], "values": {"plasma_frequency_eV": 4.95, "rms_fermi_velocity_1e5_m_per_s": 6.37, "resistivity_times_mean_free_path_1e-16_ohm_m2": 13.0, "lowest_plasma_frequency_eV": 2.17, "highest_plasma_frequency_eV": 5.86, "resistivity_times_mean_free_path_along_best_axis_1e-16_ohm_m2": 9.23, "resistivity_times_mean_free_path_along_worst_axis_1e-16_ohm_m2": 71.4}, "structure": {"origin_choice": 2, "cell": {"a": 4.181, "c": 9.94}, "sites": [["Ca", "2c", 0.25, 0.25, 0.2549], ["Pt", "2a", 0.75, 0.25, 0], ["Pt", "2c", 0.25, 0.25, 0.6264], ["Si", "2b", 0.75, 0.25, 0.5], ["Si", "2c", 0.25, 0.25, 0.8686]], "relaxed_in": "r²SCAN", "starting_structure": "a calculated one from the Open Quantum Materials Database"}, "ground_state": {"method": "r²SCAN", "program": "dft", "energy_above_hull_meV_per_atom": 0, "magnetic_order": "none"}, "notes_on_the_results": {"notes": ["The plasma frequency is 5.86 eV in the ab plane and 2.17 along c, with a root mean square of 4.95. On their own k-mesh, these sums have 0.40 states per eV and atom at the Fermi level.", "The resistivity times λ is 9.23 × 10⁻¹⁶ Ω m² in the ab plane and 71.4 along c, with a harmonic mean of 13.0."]}, "run_times": {"this_property": ["r²SCAN single point with band energies (10 atoms, 256 k-points, bands at 56 k-points): 17 s on 4 vCPUs (AMD EPYC).", "r²SCAN single point with band energies, 6 runs (10 atoms, 256 k-points): from 12 s (bands at 300 k-points) to 20 s (bands at 720 k-points) on 16 vCPUs (AMD EPYC), summing to 93 s.", "BoltzTraP2, band interpolation and Boltzmann transport, 4 runs (10 atoms, 7 bands): from 4 s (56 irreducible k-points) to 6 s (720 irreducible k-points) on 4 vCPUs (AMD EPYC), summing to 20 s.", "Together these used 27 vCPU-minutes."]}}